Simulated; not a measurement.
{"formula": "In(NO3)3", "space_group": "Cc", "property": "vacancy", "of": {"defect": "O vacancy", "site": ["O", "4a", 0.5246, 0.4723, 0.7075], "charge": 0}, "method": {"name": "r²SCAN supercell, relaxed in a fixed cell", "program": "dft", "known_error": "In 25 pure metals the vacancy's energy was 0.3 eV from the measured one on average and up to 1.1 eV off, and O's in twelve oxides 0.8 eV and up to 1.9; no alloy or metallic compound was checked, and of magnetic compounds only two oxides, whose O vacancies were 0.3 and 0.9 eV too high."}, "notes": ["It is in a supercell of 104 atoms that repeats every 11.7 Å.", "In the compound the chemical potential of O is at most its element's, and wherever it is lower, the vacancy costs less by as much.", "Only the neutral defect was calculated, though in a crystal with a gap a charged one may cost less.", "An element's sites are numbered in the order in which the structure lists them.", "The remaining notes are on the crystal's structure and ground state.", "The gap in r²SCAN is typically 20 to 30% too narrow, by our tests."], "caution": "The crystal's structure or ground state is in some doubt; see the notes after the results.", "structure": {"cell": {"a": 13.713, "b": 7.641, "c": 8.842, "beta": 122.23}, "sites": [["In", "4a", 0, 0.2292, 0], ["N", "4a", 0.0294, 0.4918, 0.7616], ["N", "4a", 0.2309, 0.162, 0.1845], ["N", "4a", 0.4321, 0.4388, 0.6996], ["O", "4a", 0.0424, 0.3321, 0.8116], ["O", "4a", 0.0559, 0.3864, 0.3635], ["O", "4a", 0.1615, 0.0593, 0.0649], ["O", "4a", 0.1908, 0.2958, 0.2156], ["O", "4a", 0.3361, 0.1312, 0.2678], ["O", "4a", 0.3648, 0.3312, 0.5858], ["O", "4a", 0.4074, 0.5103, 0.8023], ["O", "4a", 0.4879, 0.0118, 0.5952], ["O", "4a", 0.5246, 0.4723, 0.7075]], "relaxed_in": "r²SCAN", "starting_structure": "a calculated one from the Alexandria database"}, "values": {"formation_energy_with_its_atom_put_in_its_element_eV": 0.95, "the_same_with_no_atom_moved_eV": 1.65, "element_as": "O₂ molecules", "change_of_net_moment_muB": 0.0}, "ground_state": {"method": "r²SCAN", "program": "dft", "energy_above_hull_meV_per_atom": 0, "magnetic_order": "none"}, "notes_on_the_results": {"notes": ["Of the sites that DFT relaxed, the cheapest is O9.", "Relaxing moves the nearest atom, N, by 0.24 Å inwards. The distances that shorten by 0.4 Å or more, to under 3.6 Å, are 1 N–O from 3.91 to 3.11 Å, 1 O–O from 4.25 to 3.29 Å and 1 N–O from 3.90 to 3.46 Å. One further O atom moves by 0.7 Å.", "The crystal's gap in r²SCAN is 3.82 eV, and the vacancy leaves 2.0 electrons in it, about 0.3 eV above the valence band.", "A learned potential (PET-OMat) finds the crystal itself ready to distort, which may be its own error, so DFT started from the undistorted crystal. Other minima weren't looked for, and one may be lower. Also relaxed: O4, 0.05 eV higher (its largest move is O's 0.82 Å and its highest filled level lies about 0.3 eV above the valence band); O6, 0.05 eV higher (its largest move is O's 0.64 Å and its highest filled level lies about 0.3 eV above the valence band); O2, 0.10 eV higher (its largest move is O's 0.17 Å and its highest filled level lies about 0.5 eV above the valence band); O5, 0.11 eV higher; O3, 0.12 eV higher; O1, 0.15 eV higher; O7, 0.19 eV higher; O8, 0.20 eV higher.", "The remaining notes are on the crystal's structure and ground state.", "The crystal's relaxation moved far from the starting structure."]}, "run_times": {"this_property": ["The learned potential PET-OMat, relaxations of a supercell with a vacancy (103 atoms, 9 defect positions): 2.5 min on 16 vCPUs (Intel Xeon).", "r²SCAN relaxation in a fixed cell, 10 runs (4 k-points): from 23 s (103 atoms, 9 steps) to 3.4 min (103 atoms, 15 steps) on 16 vCPUs, summing to 13 min.", "r²SCAN single point, 26 runs: from 16 s (103 atoms, 4 k-points, spin-polarised) to 74 s (103 atoms, 12 k-points) on 16 vCPUs, summing to 16 min.", "r²SCAN single point, 2 runs (26 atoms): 22 s (16 k-points) and 46 s (48 k-points) on 4 vCPUs (Intel Xeon).", "Together these used 8.4 vCPU-hours.", "Its runs, timed or not, include those on the perfect crystal, but not any shared ones behind its element's energy."]}}